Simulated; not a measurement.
{"formula": "CaAg2(CO3)2", "space_group": "R-3", "property": "band gap under pressure", "method": {"name": "r²SCAN, from cells of slightly less and more volume with the shape and atoms relaxed, at 0 K", "program": "dft", "known_error": "In our tests of r²SCAN on nine mostly stiff crystals without moments, the gap's dE/d ln V was on average 1.0 eV from the measured one and its dE/dP 7 meV per GPa, though a soft crystal's error per GPa can be many times that."}, "notes": ["The remaining notes are on the crystal's structure and ground state.", "r²SCAN puts Cu's and Ag's filled d levels too high, so such a compound's gap is typically 0.8 to 1.5 eV too narrow, and can close."], "caution": "Some of these results are doubtful; see the notes after them.", "structure": {"cell": {"a": 5.183, "c": 17.741}, "sites": [["Ag", "6c", 0, 0, 0.199], ["Ca", "3a", 0, 0, 0], ["C", "6c", 0, 0, 0.4143], ["O", "18f", 0.0547, 0.271, 0.5855]], "relaxed_in": "r²SCAN", "starting_structure": "a calculated one, made by putting other elements into a structure from the Materials Project or the Crystallography Open Database and relaxing it with the learned potential PET-OMat"}, "values": {"gap_slope_with_pressure_meV_per_GPa": 27.2, "gap_slope_with_log_volume_eV": -1.92, "least_direct_gap_slope_with_log_volume_eV": -1.26, "hydrostatic_bulk_modulus_GPa": 70.6}, "ground_state": {"method": "r²SCAN", "program": "dft", "energy_above_hull_meV_per_atom": 27, "band_gap_eV": 2.0, "magnetic_order": "none"}, "notes_on_the_results": {"notes": ["With 2% less and more volume (steps of 0.02 in ln V), and the shape and atoms relaxed, the pressure changes by +1.48 and −1.35 GPa, which is a bulk modulus of 70.6 GPa. Each 1% of volume changes a by 0.13% and c by 0.75%.", "The r²SCAN gap changes by +37 meV when squeezed and by −40 meV when stretched, so dE/d ln V is −1.92 eV and dE/dP is 27.2 meV per GPa.", "The least direct gap changes by +25 meV when squeezed and by −26 meV when stretched, so its dE/d ln V is −1.26 eV and its dE/dP is 17.8 meV per GPa.", "In this method a strain lowers the structure's energy, so it is mechanically unstable, and these results are for it with its symmetry kept."]}, "run_times": {"this_property": ["r²SCAN relaxation in a fixed cell, 5 runs (11 atoms, 245 k-points): from 5 s (1 step) to 11 s (5 steps) on 16 vCPUs (AMD EPYC), summing to 41 s.", "r²SCAN single point with band energies, 3 runs (11 atoms, 81 k-points, bands at 52 k-points): 9 to 12 s each on 4 vCPUs (AMD EPYC), summing to 31 s.", "Together these used 13 vCPU-minutes."]}}